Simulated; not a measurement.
{"formula": "Na14Mn2O9", "space_group": "P-3", "property": "orbital make-up of the electronic states", "method": {"name": "r²SCAN+U (U = 1.7 eV on Mn), with Löwdin's projections of the states", "program": "our DFT code", "known_error": "In our tests on eleven compounds of Cr to Ni, VASP's U, which acts on other orbitals than our DFT code's, gave the d states 1 to 9 points more of the valence edge, in one made the lowest empty state another band's, and moved the d states' centre up by up to 0.4 eV and the anion's p down by up to 0.6 in the five where those were compared, while another choice of orbitals often changes a share by 10 to 60% of itself."}, "notes": ["Our DFT code projects the states on free atoms' orbitals, made orthogonal by Löwdin's method, and our own script averages over energy, so counts and shares are approximate.", "A shell's centre is the mean energy of the middle 80% of its filled states, over all its element's atoms, and its marks are the means around their 10% and 90% points. Its count includes its share of the bonds, so a formally empty shell has one too.", "What a shell has below the lowest energy that is counted, as in the 2s bands of N, O and F, is left out, so its count can be short.", "Energies are from the valence-band top, and states are counted down to −12 eV. A shell may have gaps between its marks, so its centre is a mean and needn't be a level. Weight in a distant band can pull a mark far out, and the centre too.", "The U lowers the filled states of the shell that it acts on and raises the empty ones, so these figures depend on its size.", "The shares of the highest filled and the lowest empty state are means over any states that are degenerate with them. Those within 0.3 eV can differ, since a flatter band nearby can outweigh that state.", "The remaining notes are on the crystal's structure and ground state.", "In our tests on oxides of divalent Mn or Ni, the gap in r²SCAN with a U was mostly too narrow, by up to 1.8 eV.", "r²SCAN+U can choose the wrong magnetic order, or give one to a crystal that really has none."], "caution": "Some of these results are doubtful; see the notes after them.", "structure": {"cell": {"a": 6.625, "c": 9.287}, "sites": [["Na", "2c", 0, 0, 0.2522], ["Na", "6g", 0.0398, 0.36, 0.0912], ["Na", "6g", 0.0663, 0.6901, 0.4088], ["Mn", "2d", "1/3", "2/3", 0.7379], ["O", "1a", 0, 0, 0], ["O", "2d", "1/3", "2/3", 0.9615], ["O", "6g", 0.0525, 0.6953, 0.6625]], "relaxed_in": "r²SCAN+U (U = 1.7 eV on Mn)", "starting_structure": "a measured one from the Crystallography Open Database"}, "values": {"filled_shells": {"Mn 3d": {"electrons_per_atom": 5.2, "centre_eV": -2.23, "lower_mark_eV": -3.7, "upper_mark_eV": -0.1}, "O 2p": {"electrons_per_atom": 5.4, "centre_eV": -2.03, "lower_mark_eV": -3.3, "upper_mark_eV": -0.8}}, "shares_within_0.3_eV_of_the_valence_band_top_percent": {"O 2p": 53, "Mn 3d": 41, "the rest": 6}, "shares_within_0.3_eV_of_the_conduction_band_bottom_percent": {"O 2p": 7, "Mn 3d": 1, "the rest": 92}, "shares_of_the_highest_filled_state_percent": {"O 2p": 58, "Mn 3d": 38, "the rest": 4}, "shares_of_the_lowest_empty_state_percent": {"O 2p": 1, "the rest": 99}, "other_spins_edge_below_the_valence_band_top_eV": 1.21, "other_spins_edge_above_the_conduction_band_bottom_eV": 0.25, "top_and_bottom_have_opposite_spins": false}, "ground_state": {"method": "r²SCAN+U", "program": "our DFT code", "energy_above_hull_meV_per_atom": 0, "magnetic_order": "ferromagnetic"}, "notes_on_the_results": {"notes": ["The rest of the states lies in shells that aren't named, such as most elements' outer s, or in no orbital, as between the atoms. At the conduction-band bottom it is so large that the named shells are a poor description. Most metals' empty p shells aren't projected on, so their neighbours' counts and shares take in part of that weight."]}, "run_times": {"this_property": ["Our DFT code, r²SCAN+U single point with density of states (25 atoms, 75 k-points, 600-point k-mesh for the density of states, spin-polarised): 50 s on 16 vCPUs (AMD EPYC)."]}}